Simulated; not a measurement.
{"formula": "Ba3Au2Ga4", "space_group": "C2/m", "property": "optical response and colour of a metal", "method": {"name": "r²SCAN", "program": "dft", "known_error": "In our tests on 21 metals, its reflectance near 633 nm missed the measured one by 4 percentage points in the median, but by 19 to 28 in copper, TiN and AuAl₂, and in an earlier test by 38 in VN."}, "notes": ["The spectrum is that of independent particles, without local fields or spin–orbit coupling. The free electrons' damping isn't calculated, but taken as 0.1 eV. The transitions between bands are smeared by 0.1 eV, and their lifetimes, which would smooth peaks and dips, are left out.", "A reflectance is a flat surface's at normal incidence, and the colour is that of its mirror reflection in daylight. They and ε are means over polarisations. The film is free-standing and has that mean ε, and the sunlight is AM1.5G. The sphere is far smaller than the wavelength, and a value for a range is a mean over photon energy. The dip is the lowest clear local minimum from 390 to 750 nm, and its place is only rough.", "r²SCAN puts the filled d bands of Au too high, so any transitions from them begin too low, in a true metal by some tenths of an eV.", "The lowest plasmon is taken as the first energy at which ε₁ rises through zero with an ε₂ under 2, or under 5 if that zero is sharp. The strongest peak of energy loss can lie far higher. Over 8 eV ε₁ often grazes zero, so the plasmon can be many eV wide, and another zero could have counted. Its energy hasn't been tested against measurement."], "structure": {"cell": {"a": 12.605, "b": 4.405, "c": 9.34, "beta": 95.91}, "sites": [["Ba", "2a", 0, 0, 0], ["Ba", "4i", 0.3254, 0, 0.3313], ["Au", "4i", 0.3914, 0, 0.7266], ["Ga", "4i", 0.0501, 0, 0.3917], ["Ga", "4i", 0.2773, 0, 0.9493]], "relaxed_in": "r²SCAN", "starting_structure": "a calculated one from the Alexandria database"}, "values": {"unscreened_plasma_energy_of_free_electrons_eV": 3.28, "least_unscreened_plasma_energy_over_polarisations_eV": 1.51, "polarisation_of_plasmon_and_onset": "in the direction in which the crystal conducts best", "lowest_plasmon_eV": 9.64, "interband_onset_eV": null, "reflectance_percent": {"450 nm": 34, "550 nm": 56, "633 nm": 57, "650 nm": 58}, "permittivity_at_633_nm": {"ε1": -6.0, "ε2": 11}, "dip_in_reflectance": {"wavelength_nm": 460, "reflectance_percent": 34}, "interband_ε2": {"0.5 eV": 49, "0.75 eV": 35, "1 eV": 25, "1.25 eV": 24, "1.5 eV": 20, "2 eV": 11, "3 eV": 6.6, "5 eV": 6.5}, "plasmonic_quality_−ε1/ε2_at_633_nm": 0.55, "colour_CIELAB": {"L*": 78, "a*": -4, "b*": 20, "C*": 21}, "sunlight_absorbed_by_an_opaque_piece_percent": 45, "daylight_through_a_10_nm_film_percent": 44, "width_of_hyperbolic_range_eV": 0.0, "absorption_of_a_small_sphere_in_water_um2_per_um3": {"400 to 700 nm": 26, "700 to 1350 nm": 6.2}, "mean_interband_ε2_from_800_to_2500_nm": 29}, "ground_state": {"method": "r²SCAN", "program": "dft", "energy_above_hull_meV_per_atom": 52, "magnetic_order": "none"}, "notes_on_the_results": {"notes": ["The free electrons' plasma energy is 3.28 eV (3.9 along b, 3.8 at 34° from c and 1.5 at 39° from a). The plasmon is given for light polarised in the direction in which the crystal conducts best. With the transitions between bands, the lowest plasmon lies at 9.64 eV, where that polarisation's ε₁ rises through zero and ε₂, with the free electrons' part, is 1.0.", "For light polarised in the direction in which the crystal conducts best, the ε₂ of the transitions between bands is already over 1 at 0.3 eV, the lowest energy that is looked at, so no onset is given. A clear window, in which it stays under 1 just above the plasmon, is looked for only where the plasmon lies under 5 eV.", "At 633 nm, by axis, ε is −13 + 9.7i at 33° from c, −6.3 + 15i along b and 1.6 + 8.7i at 39° from a. Depending on the polarisation, the reflectance runs from 37 to 75%, a contrast of 39 points by the unrounded values.", "Between 0.5 and 5 eV, a small sphere of it in water absorbs with its most prominent peak at 2.50 eV, where its cross-section for each volume is 45 μm² per μm³ and ε is −3.3 + 3.3i for the polarisation that absorbs most. By 5 eV that cross-section has risen further, to 74. The sphere's plasmon needs ε₁ near −3.5 and a small ε₂.", "From 0.3 eV, the lowest energy that is looked at, to 5.07 eV, ε₁ is negative for one polarisation and positive for another, and that is the widest of several such stretches. But to count as hyperbolic it has to be larger in size than ε₂ in both, and no such range is 0.05 eV wide. Within that stretch it comes nearest at 3.20 eV, where ε is −3.7 + 7.3i along b and 4.8 + 4.4i at 39° from a."]}, "run_times": {"this_property": ["r²SCAN single point with independent-particle optics (9 atoms, 240 k-points, 148 bands, k·p interpolation between the k-points): 3.4 min on 4 vCPUs (Intel Xeon)."]}}